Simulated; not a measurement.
{"formula": "CaAs2O6", "space_group": "P-31m", "property": "point defect", "of": {"defect": "Cl on O's site"}, "method": {"name": "DD-RSH-CAM supercell at one k-point, with the atoms held where r²SCAN left them after a search in PBEsol, and corrected for its size", "program": "VASP 6.6.1, with our DFT code for the band gap and the permittivities, and pydefect 0.10.1 for the correction", "known_error": "Seventeen donors' levels were 0.19 eV from measured ones on average, but the six deeper than 0.1 eV were 0.4 off and the worst 1.7."}, "notes": ["Charges from +1 to −1 were calculated, in a supercell of 72 atoms whose images lie 9.7 Å apart. There, at one mean-value k-point, away from Γ, VASP relaxed eight defect structures with PBEsol, and then, with r²SCAN, the best at each charge that the defect held. A relaxation stops, often at its first step in the second functional, once it is predicted to gain under 4 meV more in the first or 8 meV in the second, and that gain is counted. One that runs out of steps may have up to 50 meV left. The size correction (after Kumagai and Oba) uses a static permittivity of 7.0 to 11.1 by axis.", "Only the nearest neighbours are listed, so longer bonds may be left out.", "In our tests on nine oxides of Zn, Cd or main-group metals, DD-RSH-CAM's gap was always wider than the measured one, by 0.7 eV on average. So this gap may be too wide, and levels may lie nearer one edge or both than is given.", "The remaining notes are on the crystal's structure and ground state.", "The gap in r²SCAN is typically 20 to 30% too narrow, by our tests."], "caution": "Some of these results are doubtful; see the notes after them.", "structure": {"cell": {"a": 4.841, "c": 5.098}, "sites": [["Ca", "1a", 0, 0, 0], ["As", "2d", "1/3", "2/3", 0.5], ["O", "6k", 0.3769, 0, 0.2981]], "relaxed_in": "r²SCAN", "starting_structure": "a calculated one from the Materials Project"}, "values": {"host_band_gap_eV": 7.68, "stable_charges": [1, -1], "further_charges_may_be_stable": true, "transition_levels": [{"charges": "+1/-1", "above_valence_band_eV": 6.08, "below_conduction_band_eV": 1.59}]}, "ground_state": {"method": "r²SCAN", "program": "our DFT code", "energy_above_hull_meV_per_atom": 0, "magnetic_order": "none"}, "notes_on_the_results": {"notes": ["VASP then ran DD-RSH-CAM on three of the defect's structures and on the perfect cell, with the atoms held. Those are the states that were stable in r²SCAN or might become so, and the hybrid hasn't tested any other charge. The valence-band top is the perfect cell's highest level, moved by r²SCAN's step from its k-point to the true top, and the gap of 7.7 eV is DD-RSH-CAM's by our DFT code. DD-RSH-CAM's share of exact exchange falls from 100% at short range to 30% at long range, which is the inverse of the crystal's electronic permittivity, and is half way between at 0.3 Å.", "As the Fermi level rises through the gap, the defect's charge goes from +1 to −1. (+1/−1) lies 6.08 eV above the valence-band top and 1.59 eV below the conduction-band bottom. It takes more than one electron at once, but there the charge 0 lies 0.02 eV higher, so near that a negative U isn't shown.", "Counting from the valence-band top, the study from r²SCAN's energies, in HSE06's gap of 5.7 eV, has (+1/0) at 4.50 eV; (0/−1) at 4.64 eV. That puts (+1/0) 1.21 eV and (0/−1) 1.07 eV below HSE06's conduction-band bottom.", "At a charge of +1, it has 2 As at 2.37 Å, 2 Ca at 2.56 to 3.14 Å and 6 O at 2.74 to 2.81 Å, where O had 2 As at 1.84 Å, 1 Ca at 2.37 Å and 5 O at 2.38 to 2.63 Å, and lies 0.6 Å off the site. At a charge of −1, it has 2 As at 2.41 to 2.65 Å, 2 Ca at 2.53 to 2.94 Å and 4 O at 2.59 to 2.82 Å, where O had 2 As at 1.84 Å, 1 Ca at 2.37 Å and 2 O at 2.63 Å, and lies 0.9 Å off the site.", "At a charge of −1, DD-RSH-CAM leaves a force of 1.0 eV/Å, net of any in the perfect cell, on an atom, so that state might gain up to some tenths of an eV by relaxing."]}, "run_times": {"this_property": ["Our DFT code, r²SCAN DFPT permittivity and Born charges with their ground state (9 atoms, 5×5×5 k-mesh, further k-points of its own for the field's response): 15 s on 4 vCPUs (AMD EPYC).", "Our DFT code, RPA@r²SCAN dielectric matrix at one q-point with its ground state (9 atoms, 2×2×2 k-mesh, 929 empty bands, 150 eV screening cutoff): 19 s on 16 vCPUs (AMD EPYC).", "Our DFT code, DD-RSH-CAM single point (9 atoms, 4×4×4 k-mesh): 12 s on 16 vCPUs (AMD EPYC).", "Our DFT code, DD-RSH-CAM's screened stand-in single point with band energies (9 atoms, 4×4×4 k-mesh, bands at 4 k-points): 24 s on 16 vCPUs (AMD EPYC).", "Our DFT code, r²SCAN single point (9 atoms, 5×5×5 k-mesh): 6 s on 4 vCPUs (AMD EPYC).", "Our DFT code, HSE06 single point with band energies (9 atoms, 4×4×4 k-mesh, bands at 4 k-points): 21 s on 16 vCPUs (AMD EPYC).", "Our DFT code, r²SCAN single point with band energies (9 atoms, 6×6×6 k-mesh, bands at 4 k-points): 7 s on 4 vCPUs (AMD EPYC).", "Our DFT code, r²SCAN DFPT Γ-point phonons, permittivity and Born charges with their ground state (9 atoms, 5×5×5 k-mesh, further k-points of its own for the field's response): 11 s on 16 vCPUs (AMD EPYC).", "pydefect, finite-size charge corrections, 9 runs: 2 to 4 s each on 4 vCPUs, summing to 21 s.", "Its runs, timed or not, include those on the perfect crystal, and the semilocal search for the defect's structures."]}}